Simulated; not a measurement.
{"formula": "Bi4Nb2O11", "space_group": "P-1", "property": "Seebeck coefficient against doping and temperature", "of": {"carriers": "holes"}, "method": {"name": "Boltzmann equation at a constant relaxation time, on HSE06's bands with spin–orbit coupling, as our own script fitted them to its levels and r²SCAN's", "program": "The DFT code and BoltzTraP2 26.3.1", "known_error": "In our only tests with gaps over 1 eV in r²SCAN, on three oxides and TiCoSb, whose gaps reach 2.2 eV, it fell short of all 14 measured coefficients, typically by a third. Our checks add no k-points between the lines that a note describes, so a value can occasionally be off by several times what they show, above all where many bands cross near an edge, as in a supercell."}, "notes": ["Each mass is that of one parabolic band with as many holes and the same conductivity or Seebeck coefficient.", "The values without an axis are for grains of all orientations side by side. In so low a symmetry the axes are the conductivity's principal ones, which are found anew at each doping and temperature.", "While one sign of carrier conducts, the coefficient depends on how the relaxation time changes with energy, and not on its length. The second set of values has scattering in proportion to the density of states, which in doped crystals missed measurements by more, nearly always falling short, and sometimes had the wrong sign.", "The highest power factor is sought among the dopings of 10¹⁷ to 10²¹ per cm³ that give the coefficient the carriers' own sign, and leave the Fermi level within 0.5 eV of the gap.", "Doping only moves the Fermi level in the static crystal's bands, which is crude at 10²¹ per cm³. Phonon drag and polarons are left out, and whether the crystal can be so doped or so heated isn't calculated."], "caution": "Some of these results are doubtful; see the notes after them.", "structure": {"cell": {"a": 6.627, "b": 7.693, "c": 9.901, "alpha": 79.13, "beta": 89.81, "gamma": 89.76}, "sites": [["Bi", "2i", 0.075, 0.0537, 0.3165], ["Bi", "2i", 0.1247, 0.551, 0.3332], ["Bi", "2i", 0.2495, 0.8715, 0.0228], ["Bi", "2i", 0.2659, 0.3763, 0.0211], ["Nb", "2i", 0.4021, 0.1932, 0.6919], ["Nb", "2i", 0.41, 0.6935, 0.6834], ["O", "2i", 0.0415, 0.0907, 0.1041], ["O", "2i", 0.1027, 0.6125, 0.1187], ["O", "2i", 0.1314, 0.6517, 0.6703], ["O", "2i", 0.1333, 0.2612, 0.6492], ["O", "2i", 0.2819, 0.8523, 0.264], ["O", "2i", 0.2804, 0.2736, 0.2618], ["O", "2i", 0.3431, 0.945, 0.7128], ["O", "2i", 0.3902, 0.1754, 0.8935], ["O", "2i", 0.4128, 0.6353, 0.9024], ["O", "2i", 0.4876, 0.4525, 0.6854], ["O", "2i", 0.4923, 0.7819, 0.5001]], "relaxed_in": "r²SCAN", "starting_structure": "a guess, made by putting other elements into another crystal's structure, and relaxing or resizing it with learned potentials"}, "values": {"net_doping_per_cm3": [1e+18, 1e+19, 1e+20, 1e+21], "seebeck_coefficient_microvolt_per_K": {"300 K": [713, 514, 316, 115], "600 K": [758, 560, 361, 160], "900 K": [785, 586, 388, 187]}, "seebeck_coefficient_with_scattering_by_density_of_states_microvolt_per_K": {"300 K": [715, 516, 319, 119], "600 K": [757, 558, 360, 157], "900 K": [783, 584, 386, 185]}, "seebeck_coefficient_by_axis_microvolt_per_K": {"best conducting": {"300 K": [718, 520, 321, 121], "600 K": [762, 563, 365, 163], "900 K": [782, 584, 385, 182]}, "second": {"300 K": [698, 500, 302, 104], "600 K": [749, 551, 352, 153], "900 K": [786, 588, 390, 193]}, "third": {"300 K": [706, 508, 307, 90], "600 K": [747, 548, 350, 152], "900 K": [799, 600, 403, 212]}}, "conductivity_over_relaxation_time_1e18_per_ohm_m_s": {"300 K": [0.0055, 0.055, 0.54, 4.8], "600 K": [0.0042, 0.042, 0.42, 3.8], "900 K": [0.0034, 0.034, 0.34, 3.1]}, "conductivity_over_relaxation_time_by_axis_1e18_per_ohm_m_s": {"best conducting": {"300 K": [0.012, 0.12, 1.1, 10], "600 K": [0.0092, 0.092, 0.91, 8.4], "900 K": [0.0075, 0.075, 0.74, 6.8]}, "second": {"300 K": [0.003, 0.03, 0.29, 2.5], "600 K": [0.0021, 0.021, 0.21, 1.8], "900 K": [0.0017, 0.017, 0.16, 1.5]}, "third": {"300 K": [0.002, 0.02, 0.2, 1.6], "600 K": [0.0014, 0.014, 0.14, 1.1], "900 K": [0.0011, 0.011, 0.11, 1.0]}}, "fermi_level_below_the_valence_band_top_eV": {"300 K": [-0.16, -0.11, -0.04, 0.03], "600 K": [-0.37, -0.25, -0.13, 0.01], "900 K": [-0.59, -0.41, -0.23, -0.04]}, "conductivity_mass_in_electron_masses": {"300 K": [5.1, 5.1, 5.2, 5.9], "600 K": [6.7, 6.7, 6.7, 7.4], "900 K": [8.2, 8.2, 8.3, 9.1]}, "seebeck_mass_in_electron_masses": {"300 K": [5.5, 5.5, 5.4, 4.3], "600 K": [3.9, 3.9, 3.8, 3.4], "900 K": [3.2, 3.2, 3.1, 2.9]}, "highest_power_factor_over_relaxation_time_1e10_W_per_m_K2_s": {"300 K": 8.0, "600 K": 10, "900 K": 11}, "doping_at_that_power_factor_per_cm3": {"300 K": 4e+20, "600 K": 7e+20, "900 K": 9e+20}, "seebeck_coefficient_at_that_power_factor_microvolt_per_K": {"300 K": 189, "600 K": 191, "900 K": 194}, "gap_of_these_bands_eV": 3.43}, "ground_state": {"method": "r²SCAN", "program": "dft", "energy_above_hull_meV_per_atom": 0, "magnetic_order": "none"}, "notes_on_the_results": {"notes": ["The holes are so heavy that they may hop rather than move in bands, which the calculation assumes.", "The bands are r²SCAN's, corrected by a fit to HSE06's own levels at 36 k-points. Near the edges the fit misses a point that is left out of it by about 3 meV, on average.", "The bands have a gap of 3.43 eV, against a gap of 2.64 eV in r²SCAN with spin–orbit coupling.", "Within 0.3 eV of their top, the valence bands have maxima at a point near k = (0.08, −0.12, 0.17) (2 valleys), at a point near k = (0.35, 0.08, −0.39) (2 valleys, 0.10 eV lower), at a point near k = (−0.18, 0.04, 0.47) (2 valleys, 0.26 eV lower) and at Γ (one valley, 0.26 eV lower). Here k is in the reciprocal axes of the conventional cell. Valleys with a barrier of under 15 meV between them count as one. Where two bands cross, the interpolation can make the crossing look like a valley.", "The sums count the calculated bands' states within 1.2 eV of the band edges, with BoltzTraP2's limit on the Fermi function's argument (fd._FD_XMAX) set to 60. For the second set, our script finds the mean squared velocity at each energy in bins of 0.005 meV, on up to eight randomly shifted k-meshes.", "BoltzTraP2 interpolated the bands from 597 k-points that symmetry leaves distinct, and misses further points near the edges by about 1 meV. The crystal's lattice planes lie up to 9.7 Å apart, so each k-point near a band edge was put on a line of 12 across the zone, at right angles to those planes. As a check, the sums were repeated with lines of half as many, and with a Fourier series that is smoother from one line to the next, each time with other random shifts. That changes the given tables of Seebeck coefficients and conductivities by 1% or less, with a coefficient's size taken as at least 86 μV/K and at most 500.", "The remaining notes are on the crystal's structure and ground state.", "Without spin–orbit coupling, a wide gap in r²SCAN of an oxide of Bi is typically within about 10% of the measured edge of absorption."]}, "run_times": {"this_property": ["r²SCAN+SOC single point with band energies, 7 runs (34 atoms, 18 k-points): from 28 s (bands at 6 k-points) to 1.8 min (bands at 46 k-points) on 16 vCPUs (AMD EPYC), summing to 8.3 min.", "Gaussian-process model of a hybrid's correction to the bands, 3 runs: 2 to 3 s each on 4 vCPUs (AMD EPYC), summing to 8 s.", "HSE06+SOC single point with band energies, 5 runs (34 atoms, 8 k-points, bands at 6 k-points, light settings): 1.9 to 2.6 min each on 32 vCPUs (AMD EPYC), summing to 11 min.", "r²SCAN+SOC single point with band energies, 8 runs (34 atoms, 18 k-points): from 91 s to 11 min (both of those: bands at 50 k-points) on 16 vCPUs (Intel Xeon), summing to 30 min.", "BoltzTraP2, band interpolation and Boltzmann transport, 3 runs (34 atoms, 19 bands): from 12 s to 20 s (both of those: 597 irreducible k-points) on 4 vCPUs, summing to 49 s.", "BoltzTraP2, band interpolation and search for valleys (34 atoms, 19 bands, 206 irreducible k-points): 3 s on 4 vCPUs (Intel Xeon).", "Together these used 16 vCPU-hours."]}}